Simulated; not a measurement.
{"formula": "Na3Bi2NpSe6", "space_group": "C2/m", "property": "band gap", "method": {"name": "HSE06, without phonons or spin–orbit coupling", "program": "dft", "known_error": "We have no test on such magnets, and in our tests on four magnetic dioxides of actinides HSE06 missed the measured gap by 0.3 eV on average."}, "notes": ["Whether the gap is direct is judged in the zone of the magnetic cell, which is twice as large as the crystal's primitive cell and folds its bands.", "Spin–orbit coupling, which is left out, may narrow this gap.", "In our tests on 266 insulators with bismuth, it took 0.45 eV off the gap in the median, and up to 1.7.", "HSE06 with spin–orbit coupling isn't set up here for magnets.", "The remaining notes are on the crystal's structure and ground state.", "A partly filled 5f shell has several states in r²SCAN, and a calculation can end in one that is up to 0.1 eV per atom above the lowest, with another gap and another ranking of the magnetic orders.", "The ground state's moments on neptunium are the spins alone, without the orbital moments that spin–orbit coupling brings. The real moments on neptunium, and their order, may be quite different, or they may vanish.", "r²SCAN puts the filled 5f levels of neptunium too high and the empty ones too low, so the real gap may be much wider than r²SCAN's.", "The ground state's band edges weren't searched for again with spin–orbit coupling, so its gap with that may be too wide. The ground state's two gaps alone don't show whether spin–orbit coupling has inverted the bands.", "r²SCAN+rVV10 can choose the wrong magnetic order, or give one to a crystal that really has none."], "caution": "The crystal's structure or ground state is in some doubt; see the notes after the results.", "structure": {"cell": {"a": 7.263, "b": 12.581, "c": 7.364, "beta": 109.16}, "sites": [["Na", "2a", 0, 0, 0], ["Na", "4g", 0, 0.3297, 0], ["Bi", "4h", 0, 0.1663, 0.5], ["Np", "2d", 0, 0.5, 0.5], ["Se", "4i", 0.2477, 0, 0.7431], ["Se", "8j", 0.2469, 0.3333, 0.7413]], "relaxed_in": "r²SCAN+rVV10", "starting_structure": "a calculated one from the Alexandria database"}, "values": {"band_gap_eV": 2.2, "gap_type": "indirect", "least_direct_gap_eV": 2.26, "band_gap_with_spin_orbit_eV": null}, "ground_state": {"method": "r²SCAN+rVV10", "program": "dft", "energy_above_hull_meV_per_atom": 0, "band_gap_eV": 1.28, "band_gap_with_spin_orbit_eV": 0.55, "magnetic_order": "antiferromagnetic", "kind_of_order_is_decided_in_this_method": false}, "notes_on_the_results": {"notes": ["The remaining notes are on the crystal's structure and ground state.", "Its orders lie further apart than couplings of spins could put them, mostly by their fillings of the 5f orbitals, so the order is in doubt."]}, "run_times": {"this_property": ["HSE06 single point with band energies, 2 runs (24 atoms, 12 k-points, bands at 6 k-points, spin-polarised): 12 to 14 min each on 32 vCPUs (Intel Xeon).", "PBEsol+U single point, 2 runs (24 atoms, 4 k-points, spin-polarised): 23 to 92 s each on 4 vCPUs (Intel Xeon).", "PBEsol+U single point (24 atoms, 4 k-points, spin-polarised): 91 s on 16 vCPUs (Intel Xeon).", "PBEsol+U search for the lowest filling of the orbitals (24 atoms, 4 k-points, spin-polarised, light settings): 9.7 min on 4 vCPUs (Intel Xeon).", "Together these used 15 vCPU-hours."]}}